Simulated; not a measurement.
{"formula": "Rb2Al2Si3O10", "space_group": "Fdd2", "property": "phonon spectrum", "method": {"name": "harmonic phonons by finite displacements in r²SCAN", "program": "The DFT code for the forces and phonopy 4.13 for the interpolation, with our own scripts for the force constants and sums", "known_error": "In our tests of r²SCAN on insulators without moments, the highest optical frequency at Γ, without any longitudinal shift, was typically 1.3% from the measured one (91 crystals) and the entropy at 298 K 1.2% (62), with nine in ten within about 6 and 4%, but one soft polar mode was 30% too low."}, "notes": ["The force constants are from frozen waves at 5 distinct wavevectors, on a superlattice that is at least 13 Å across.", "The LO–TO splitting is from Born charges and ε∞ found by perturbation theory with r²SCAN.", "The optical frequencies at Γ are without the shift of the longitudinal modes.", "The sums over the modes are given whether or not the crystal survives to each temperature, and leave out anharmonicity and thermal expansion.", "An instability between the calculated wavevectors could be missed, as could a weak one to a uniform strain.", "The Debye temperature is that of a Debye spectrum with the same mean frequency, and can lie far from the usual one, which rests on the sound waves.", "The dispersion's lines are in the reciprocal axes of the conventional cell, and run from Γ up to the wave that doubles the primitive cell. A point with * is interpolated, which is least sure for the lowest branches, and can make a real mode imaginary. At ζ = 0 the longitudinal modes have their shift for that direction. Only the lowest and the highest modes are listed, and … stands for the rest.", "Wavevectors q are in the reciprocal axes of the conventional cell. After ≡ comes the shortest equivalent one.", "The remaining notes are on the crystal's structure and ground state.", "The gap in r²SCAN is typically 20 to 30% too narrow, by our tests."], "values": {"has_imaginary_modes": false, "highest_frequency_cm-1": 1135, "optical_frequencies_at_gamma_cm-1": [37, 38, 39, 44, 61, 65, 67, 67, 70, 75, 77, 86, 90, 92, 103, 120, 122, 126, 128, 131, 140, 141, 155, 180, 189, 201, 202, 210, 243, 255, 256, 265, 271, 273, 294, 295, 297, 298, 320, 324, 330, 336, 337, 353, 368, 371, 376, 395, 407, 407, 412, 420, 424, 433, 444, 447, 458, 486, 490, 532, 535, 569, 597, 605, 606, 617, 641, 643, 667, 679, 687, 713, 716, 727, 737, 738, 751, 761, 767, 945, 946, 954, 961, 970, 973, 987, 1002, 1004, 1015, 1018, 1023, 1034, 1045, 1048, 1057, 1060, 1087, 1101, 1106], "highest_longitudinal_frequency_at_gamma_cm-1": 1135, "frequencies_at_zone_boundary_cm-1": {"q = (0, 0, 1) ≡ (1, 1, 0)": [29, 29, 46, 46, 56, 56, 57, 57, 67, 67, 68, 68, 75, 75, 87, 87, 107, 107, 118, 118, 137, 137, 140, 140, 145, 145, 159, 159, 190, 190, 253, 253, 254, 254, 268, 268, 282, 282, 292, 292, 312, 312, 328, 328, 349, 349, 350, 350, 371, 371, 405, 405, 406, 406, 419, 419, 430, 430, 452, 452, 491, 491, 534, 534, 605, 605, 616, 616, 626, 626, 638, 638, 706, 706, 714, 714, 731, 731, 748, 748, 757, 757, 949, 949, 956, 956, 982, 982, 1000, 1000, 1015, 1015, 1019, 1019, 1040, 1040, 1054, 1054, 1069, 1069, 1128, 1128], "q = (0, 1, 0)": [31, 31, 38, 38, 55, 55, 60, 60, 67, 67, 70, 70, 82, 82, 84, 84, 102, 102, 107, 107, 132, 132, 134, 134, 140, 140, 190, 190, 200, 200, 230, 230, 254, 254, 260, 260, 295, 295, 302, 302, 313, 313, 320, 320, 334, 334, 355, 355, 381, 381, 402, 402, 415, 415, 424, 424, 435, 435, 454, 454, 488, 488, 532, 532, 597, 597, 605, 605, 628, 628, 639, 639, 706, 706, 720, 720, 726, 726, 750, 750, 761, 761, 946, 946, 959, 959, 982, 982, 1002, 1002, 1009, 1009, 1021, 1021, 1047, 1047, 1058, 1058, 1067, 1067, 1125, 1125], "q = (1, 0, 0)": [35, 35, 41, 41, 49, 49, 61, 61, 65, 65, 71, 71, 81, 81, 86, 86, 95, 95, 112, 112, 122, 122, 141, 141, 145, 145, 191, 191, 197, 197, 211, 211, 258, 258, 278, 278, 291, 291, 294, 294, 308, 308, 328, 328, 344, 344, 354, 354, 389, 389, 398, 398, 407, 407, 419, 419, 428, 428, 458, 458, 488, 488, 532, 532, 589, 589, 615, 615, 637, 637, 658, 658, 686, 686, 715, 715, 734, 734, 743, 743, 762, 762, 950, 950, 960, 960, 973, 973, 1000, 1000, 1007, 1007, 1022, 1022, 1043, 1043, 1059, 1059, 1090, 1090, 1112, 1112], "q = (1/2, 1/2, 1/2)": [36, 37, 40, 41, 47, 54, 60, 62, 63, 65, 69, 75, 81, 84, 84, 87, 94, 101, 106, 115, 132, 146, 153, 159, 161, 171, 185, 188, 189, 199, 208, 212, 220, 234, 240, 245, 267, 274, 289, 302, 306, 312, 321, 343, 345, 356, 370, 376, 386, 398, 404, 412, 415, 417, 428, 433, 443, 448, 452, 458, 489, 498, 534, 535, 553, 564, 580, 594, 600, 606, 676, 685, 696, 704, 708, 717, 737, 742, 745, 755, 769, 780, 946, 948, 949, 954, 972, 984, 986, 996, 1019, 1021, 1033, 1038, 1039, 1044, 1057, 1062, 1085, 1095, 1096, 1102]}, "dispersion_cm-1": {"(ζ, 0, 0)": {"ζ = 0": [0, 0, 0, 37, 39, 44, 49, 65, 67, 67, 70, 73, 77, 77, 86, 90, 92, "…", 1060, 1087, 1095, 1101, 1119], "ζ = 1/2*": [24, 31, 34, 38, 39, 47, 51, 65, 65, 67, 69, 72, 76, 79, 88, 88, "…", 1060, 1087, 1093, 1105, 1117], "ζ = 1": [35, 35, 41, 41, 49, 49, 61, 61, 65, 65, 71, 71, 81, 81, 85, 85, 95, 95, 112, 112, 122, 122, 141, 141, 145, 145, 191, 191, 197, 197, "…", 1022, 1022, 1043, 1043, 1059, 1059, 1090, 1090, 1112, 1112]}, "(0, ζ, 0)": {"ζ = 0": [0, 0, 0, 37, 38, 39, 46, 61, 67, 67, 70, 71, 75, 86, 89, 90, 92, "…", 1057, 1060, 1087, 1106, 1135], "ζ = 1/2*": [22, 27, 32, 36, 44, 47, 48, 62, 66, 68, 70, 70, 76, 81, 86, 87, "…", 1058, 1062, 1078, 1115, 1133], "ζ = 1": [31, 31, 38, 38, 55, 55, 60, 60, 67, 67, 69, 69, 82, 82, 84, 84, 102, 102, 107, 107, 132, 132, 134, 134, 140, 140, 190, 190, 200, 200, "…", 1021, 1021, 1047, 1047, 1058, 1058, 1067, 1067, 1125, 1125]}, "(0, 0, ζ)": {"ζ = 0": [0, 0, 0, 38, 39, 42, 44, 61, 65, 67, 68, 70, 75, 77, 88, 90, 103, "…", 1057, 1087, 1101, 1103, 1106], "ζ = 1/2*": [32, 37, 40, 43, 45, 55, 59, 60, 64, 64, 69, 72, 76, 82, 85, "…", 1062, 1083, 1096, 1098, 1101], "ζ = 1": [29, 29, 46, 46, 56, 56, 57, 57, 67, 67, 68, 68, 75, 75, 87, 87, 107, 107, 118, 118, 137, 137, 140, 140, 145, 145, 159, 159, 190, 190, "…", 1019, 1019, 1040, 1040, 1054, 1054, 1069, 1069, 1128, 1128]}}, "density_of_states": {"bin_width_cm-1": 100, "percent_of_modes": [17, 13, 9, 11, 12, 5, 6, 9, 0, 7, 10, 2]}, "mean_frequency_cm-1": 471, "mean_frequency_by_element_cm-1": {"Rb": 64, "Al": 487, "Si": 601, "O": 511}, "debye_temperature_of_the_mean_frequency_K": 904, "widest_gap_cm-1": 163, "branch_groups": [{"branches": 60, "range_cm-1": [0, 462], "kinetic_energy_percent": {"O": 58, "Rb": 20, "Si": 12, "Al": 10}}, {"branches": 2, "range_cm-1": [481, 503], "kinetic_energy_percent": {"O": 77, "Si": 19}}, {"branches": 2, "range_cm-1": [532, 537], "kinetic_energy_percent": {"O": 94}}, {"branches": 18, "range_cm-1": [552, 782], "kinetic_energy_percent": {"O": 41, "Al": 29, "Si": 29}}, {"branches": 4, "range_cm-1": [945, 964], "kinetic_energy_percent": {"O": 75, "Si": 21}}, {"branches": 16, "range_cm-1": [970, 1135], "kinetic_energy_percent": {"O": 72, "Si": 26}}], "zero_point_energy_meV_per_atom": 87.7, "vibrational_free_energy_meV_per_atom": {"50 K": 87, "100 K": 85, "200 K": 74, "298 K": 57, "600 K": -27, "1000 K": -189}, "vibrational_entropy_J_per_K_mol_atoms": {"50 K": 2.7, "100 K": 6.7, "200 K": 13.7, "298 K": 19.5, "600 K": 33.0, "1000 K": 44.6}, "isochoric_heat_capacity_J_per_K_mol_atoms": {"50 K": 4.1, "100 K": 7.6, "200 K": 12.8, "298 K": 16.4, "600 K": 21.6, "1000 K": 23.6}, "isochoric_specific_heat_at_298_K_J_per_g_K": 0.594, "mean_on_site_force_constant_N_per_m": {"Rb": 26, "Al": 474, "Si": 777, "O": 352}, "rms_displacement_along_one_axis_at_298_K_Å": {"Rb": 0.177, "Al": 0.088, "Si": 0.087, "O": 0.118}, "rms_displacement_along_one_axis_at_0_K_Å": {"Rb": 0.06, "Al": 0.046, "Si": 0.044, "O": 0.062}, "rms_displacement_by_axis_at_298_K_Å": {"Rb": {"a": 0.204, "b": 0.166, "c": 0.156}, "Al": {"a": 0.095, "b": 0.085, "c": 0.083}, "Si": {"a": 0.089, "b": 0.087, "c": 0.083}, "O": {"a": 0.121, "b": 0.115, "c": 0.119}}}, "structure": {"cell": {"a": 17.266, "b": 18.605, "c": 6.522}, "sites": [["Rb", "16b", 0.0464, 0.187, 0], ["Al", "16b", 0.04, 0.0933, 0.4887], ["Si", "8a", 0, 0, 0.8714], ["Si", "16b", 0.1022, 0.4668, 0.7471], ["O", "16b", 0.0452, 0.0595, 0.7384], ["O", "16b", 0.0548, 0.4175, 0.9058], ["O", "16b", 0.0599, 0.1861, 0.4813], ["O", "16b", 0.0633, 0.459, 0.5171], ["O", "16b", 0.1033, 0.0501, 0.317]], "relaxed_in": "r²SCAN", "starting_structure": "a calculated one from the Materials Project"}, "ground_state": {"method": "r²SCAN", "program": "dft", "energy_above_hull_meV_per_atom": 14, "magnetic_order": "none"}, "notes_on_the_results": {"notes": ["The zone's boundary is listed only where a wave doubles the cell. The softest mode there has 89% of its kinetic energy on Rb. Rb moves furthest."]}, "run_times": {"this_property": ["r²SCAN single point (34 atoms, 24 k-points): 34 s on 4 vCPUs (AMD EPYC).", "r²SCAN single point, 232 runs: from 9 s (34 atoms, 24 k-points) to 32 s (68 atoms, 12 k-points) on 16 vCPUs (AMD EPYC), summing to 79 min.", "r²SCAN DFPT permittivity and Born charges with their ground state (34 atoms, 24 k-points, further k-points of its own for the field's response): 23 s on 16 vCPUs (AMD EPYC).", "phonopy, phonon spectrum and thermal properties from given force constants (34 atoms): 12 s on 4 vCPUs (AMD EPYC).", "phonopy, phonon density of states from given force constants (34 atoms): 6 s on 4 vCPUs (AMD EPYC).", "phonopy, phonon dispersion from given force constants (34 atoms): 2 s on 4 vCPUs (AMD EPYC).", "Together these used 21 vCPU-hours."]}}